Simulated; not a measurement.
{"formula": "MgFeAs2O7", "space_group": "P2_1/c", "property": "electric field gradients and quadrupole couplings", "method": {"name": "r²SCAN+U (U = 2.5 eV on Fe)", "program": "dft", "known_error": "In our tests on 74 crystals, none a known magnet or with a U, 83 quadrupole couplings lay typically 10% from the measured ones, but small ones can be far off, and in four salts with nearly degenerate d orbitals Fe's Mössbauer splittings were mostly 1.6 to 3 times too large."}, "notes": ["The gradients are for atoms at rest. Vzz is the tensor's principal value of largest size. A coupling is the size of eQVzz/h, for the isotope's tabulated quadrupole moment Q (Stone, IAEA, INDC(NDS)-0833, 2021). A site's number counts its element's sites in the structure's order.", "The gradients are those of the magnetic state, whose order, uneven filling of the orbitals or slight distortion can give a site a gradient or an asymmetry that the structure's symmetry forbids. Where it makes a site's atoms differ, the largest is given. An NQR line leaves out the hyperfine field of that order, which would split it.", "The remaining notes are on the crystal's structure and ground state.", "In our tests on oxides, the gap in r²SCAN with a U missed measured ones by 0.5 eV on average, and was about as often too wide as too narrow.", "r²SCAN+U can choose the wrong magnetic order, or give one to a crystal that really has none."], "caution": "The crystal's structure or ground state is in some doubt; see the notes after the results.", "structure": {"cell": {"a": 7.255, "b": 8.591, "c": 9.548, "beta": 114.83}, "sites": [["Mg", "4e", 0.2325, 0.067, 0.114], ["Fe", "4e", 0.298, 0.0596, 0.6687], ["As", "4e", 0.0467, 0.7366, 0.7301], ["As", "4e", 0.4783, 0.7296, 0.0365], ["O", "4e", 0.0135, 0.59, 0.6068], ["O", "4e", 0.1381, 0.2504, 0.7096], ["O", "4e", 0.0995, 0.596, 0.1691], ["O", "4e", 0.248, 0.6678, 0.8958], ["O", "4e", 0.3605, 0.2419, 0.5484], ["O", "4e", 0.4486, 0.6003, 0.6112], ["O", "4e", 0.4758, 0.0822, 0.3389]], "relaxed_in": "r²SCAN+U (U = 2.5 eV on Fe)", "starting_structure": "a calculated one from the Materials Project"}, "values": {"sites": {"Mg": {"Vzz_1e21_V_per_m2": -0.7, "asymmetry": 0.76, "isotope": "25Mg", "quadrupole_coupling_size_MHz": 3.39, "highest_NQR_line_MHz": 0.934}, "Fe": {"Vzz_1e21_V_per_m2": 16.4, "asymmetry": 0.57}, "As1": {"Vzz_1e21_V_per_m2": 13.6, "asymmetry": 0.01, "Vzz_axis": "towards a neighbouring O", "isotope": "75As", "quadrupole_coupling_size_MHz": 103, "highest_NQR_line_MHz": 51.3}, "As2": {"Vzz_1e21_V_per_m2": 12.2, "asymmetry": 0.14, "Vzz_axis": "towards a neighbouring O", "isotope": "75As", "quadrupole_coupling_size_MHz": 91.6, "highest_NQR_line_MHz": 46.0}, "O1": {"Vzz_1e21_V_per_m2": 13.5, "asymmetry": 0.31, "isotope": "17O", "quadrupole_coupling_size_MHz": 8.33, "highest_NQR_line_MHz": 2.45}, "O2": {"Vzz_1e21_V_per_m2": 13.6, "asymmetry": 0.29, "isotope": "17O", "quadrupole_coupling_size_MHz": 8.4, "highest_NQR_line_MHz": 2.48}, "O3": {"Vzz_1e21_V_per_m2": 14.4, "asymmetry": 0.25, "isotope": "17O", "quadrupole_coupling_size_MHz": 8.94, "highest_NQR_line_MHz": 2.65}, "O4": {"Vzz_1e21_V_per_m2": 15.4, "asymmetry": 0.48, "isotope": "17O", "quadrupole_coupling_size_MHz": 9.55, "highest_NQR_line_MHz": 2.75}, "O5": {"Vzz_1e21_V_per_m2": 13.5, "asymmetry": 0.29, "isotope": "17O", "quadrupole_coupling_size_MHz": 8.33, "highest_NQR_line_MHz": 2.46}, "O6": {"Vzz_1e21_V_per_m2": 13.3, "asymmetry": 0.4, "isotope": "17O", "quadrupole_coupling_size_MHz": 8.23, "highest_NQR_line_MHz": 2.4}, "O7": {"Vzz_1e21_V_per_m2": 14.0, "asymmetry": 0.24, "isotope": "17O", "quadrupole_coupling_size_MHz": 8.66, "highest_NQR_line_MHz": 2.57}}}, "ground_state": {"method": "r²SCAN+U", "program": "dft", "energy_above_hull_meV_per_atom": 7, "magnetic_order": "antiferromagnetic"}, "notes_on_the_results": {"notes": ["By Löwdin's projections, As1's p orbital along the axis of Vzz holds 0.66 electrons, and the two across it 0.66 each on average; As2's p orbital along the axis of Vzz holds 0.65 electrons, and the two across it 0.66 each on average. These counts move charge from anions to cations, so they compare only between sites with like neighbours, and to about 0.03 electron. In our tests an imbalance of under 0.2 electron followed the gradient poorly.", "The remaining notes are on the crystal's structure and ground state.", "The crystal's relaxation moved far from the starting structure.", "The electrons with a U may settle in several states, and this is the lowest that a search found in this cell."]}, "run_times": {"this_property": ["r²SCAN+U single point with electric field gradients (44 atoms, 72 k-points, spin-polarised): 2.1 min on 16 vCPUs (AMD EPYC).", "r²SCAN+U single point (44 atoms, 72 k-points, spin-polarised): 3.1 min on 16 vCPUs (AMD EPYC).", "Together these used 84 vCPU-minutes."]}}